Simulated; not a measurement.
{"formula": "Nb6GaC4", "space_group": "Cmcm", "property": "Bader charges", "method": {"name": "r²SCAN, with Bader's analysis of the density", "program": "our DFT code", "known_error": "In our tests on over 100 crystals, our DFT code's and VASP's mean charges of an element differed by 0.01 e in the median, and by about 0.3 e at most, in perchlorates, where our DFT code's match a calculation with all the electrons."}, "notes": ["Sites are numbered by element in the order of the structure's list, and are given only where an element's atoms differ by 0.05 e or more.", "A Bader charge is not an oxidation state: in a salt it's usually smaller, and in an alloy it also counts how the atoms share the space.", "Our own script averages the atoms' charges, and gives any maximum of the density on a bond between two like atoms of a non-metal or metalloid to those atoms.", "Electrons between the atoms, as in an electride, count as an atom's unless the density has a maximum there."], "structure": {"cell": {"a": 3.243, "b": 10.608, "c": 16.601}, "sites": [["Nb", "4a", 0, 0, 0], ["Nb", "4c", 0, 0.1412, 0.25], ["Nb", "8f", 0, 0.2786, 0.58], ["Nb", "8f", 0, 0.4612, 0.1507], ["Ga", "4c", 0, 0.8336, 0.25], ["C", "8f", 0, 0.0889, 0.1229], ["C", "8f", 0, 0.3614, 0.0392]], "relaxed_in": "r²SCAN", "starting_structure": "a calculated one from the Alexandria database"}, "values": {"mean_charges_e": {"Nb": 1.42, "Ga": -1.09, "C": -1.85}, "charges_of_unlike_sites_e": {"Nb1": 1.76, "Nb2": 0.94, "Nb3": 1.65, "Nb4": 1.26}, "mean_basin_volumes_Å3": {"Nb": 12.9, "Ga": 18.7, "C": 11.7}}, "ground_state": {"method": "r²SCAN", "program": "our DFT code", "energy_above_hull_meV_per_atom": 19, "magnetic_order": "none"}, "run_times": {"this_property": ["Our DFT code, r²SCAN single point with Bader charges (22 atoms, 300 k-points): 21 s on 16 vCPUs (AMD EPYC)."]}}